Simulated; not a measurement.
{"formula": "Ca2Mg(PO4)2·2H2O", "space_group": "P-1", "property": "phonon spectrum", "method": {"name": "harmonic phonons by finite displacements in r²SCAN", "program": "The DFT code for the forces and phonopy 4.13 for the interpolation, with our own scripts for the force constants and sums", "known_error": "In our tests of r²SCAN on insulators without moments, the highest optical frequency at Γ, without any longitudinal shift, was typically 1.3% from the measured one (91 crystals) and the entropy at 298 K 1.2% (62), with nine in ten within about 6 and 4%, but one soft polar mode was 30% too low."}, "notes": ["The force constants are from frozen waves at 8 distinct wavevectors, on a superlattice that is at least 10 Å across.", "The LO–TO splitting is from Born charges and ε∞ found by perturbation theory with r²SCAN.", "The optical frequencies at Γ are without the shift of the longitudinal modes.", "The sums over the modes are given whether or not the crystal survives to each temperature, and leave out anharmonicity and thermal expansion.", "An instability between the calculated wavevectors could be missed, as could a weak one to a uniform strain.", "The Debye temperature is that of a Debye spectrum with the same mean frequency, and can lie far from the usual one, which rests on the sound waves.", "The dispersion's lines are in the reciprocal axes of the conventional cell, and run from Γ up to the wave that doubles the primitive cell. A point with * is interpolated, which is least sure for the lowest branches, and can make a real mode imaginary. At ζ = 0 the longitudinal modes have their shift for that direction.", "Wavevectors q are in the reciprocal axes of the conventional cell.", "The remaining notes are on the crystal's structure and ground state.", "The gap in r²SCAN is typically 20 to 30% too narrow, by our tests."], "values": {"has_imaginary_modes": false, "highest_frequency_cm-1": 3286, "optical_frequencies_at_gamma_cm-1": [107, 129, 138, 155, 168, 186, 193, 196, 207, 219, 224, 235, 248, 257, 270, 280, 288, 304, 310, 332, 334, 359, 419, 429, 438, 451, 460, 544, 555, 563, 575, 582, 593, 597, 773, 815, 905, 925, 937, 944, 946, 965, 986, 991, 1010, 1018, 1096, 1099, 1622, 1753, 2943, 3005, 3205, 3209], "highest_longitudinal_frequency_at_gamma_cm-1": 3286, "frequencies_at_zone_boundary_cm-1": {"q = (0, 0, 1/2)": [81, 86, 99, 112, 142, 153, 160, 164, 187, 200, 204, 215, 224, 230, 234, 254, 255, 280, 281, 288, 299, 333, 335, 348, 353, 402, 433, 436, 445, 462, 545, 549, 567, 588, 593, 594, 598, 778, 814, 908, 929, 943, 944, 945, 979, 980, 1008, 1018, 1044, 1105, 1115, 1629, 1754, 2943, 3007, 3212, 3247], "q = (0, 1/2, 1/2)": [92, 120, 122, 129, 141, 143, 165, 168, 187, 195, 199, 212, 213, 220, 227, 237, 253, 259, 270, 302, 321, 327, 328, 350, 353, 414, 430, 430, 450, 453, 541, 553, 567, 589, 593, 606, 608, 779, 812, 909, 923, 940, 949, 961, 976, 991, 992, 1018, 1027, 1078, 1176, 1621, 1752, 2944, 3046, 3208, 3218], "q = (0, 1/2, 0)": [100, 114, 117, 124, 140, 151, 159, 177, 185, 187, 196, 199, 208, 223, 230, 240, 248, 260, 266, 296, 297, 325, 336, 341, 357, 414, 432, 440, 454, 466, 541, 556, 576, 578, 592, 597, 615, 771, 814, 906, 926, 937, 946, 947, 965, 988, 1000, 1037, 1046, 1102, 1142, 1621, 1753, 2948, 3021, 3228, 3238], "q = (1/2, 0, 0)": [107, 119, 127, 138, 157, 162, 180, 182, 188, 196, 200, 202, 216, 227, 231, 236, 250, 264, 270, 288, 297, 301, 328, 347, 366, 415, 426, 442, 443, 466, 547, 560, 573, 588, 590, 597, 604, 774, 824, 906, 930, 938, 941, 946, 981, 998, 1002, 1042, 1056, 1081, 1110, 1622, 1756, 2944, 3038, 3216, 3221], "q = (1/2, 1/2, 0)": [109, 115, 123, 130, 139, 157, 167, 178, 186, 200, 208, 211, 214, 223, 232, 242, 249, 265, 281, 292, 299, 305, 343, 345, 360, 419, 430, 447, 451, 477, 543, 546, 574, 581, 588, 590, 594, 777, 818, 900, 931, 933, 942, 967, 976, 990, 993, 1040, 1056, 1101, 1116, 1623, 1756, 2946, 3008, 3210, 3220], "q = (1/2, 0, 1/2)": [116, 131, 138, 140, 160, 163, 173, 181, 190, 197, 205, 216, 222, 236, 237, 240, 246, 272, 275, 293, 304, 305, 320, 349, 358, 398, 420, 434, 444, 467, 542, 554, 578, 582, 594, 601, 609, 780, 824, 904, 919, 938, 945, 948, 974, 1001, 1006, 1024, 1053, 1079, 1123, 1624, 1756, 2945, 3039, 3214, 3214], "q = (1/2, 1/2, 1/2)": [128, 129, 133, 142, 154, 156, 162, 175, 182, 194, 199, 205, 205, 227, 240, 241, 261, 273, 277, 294, 310, 324, 332, 348, 357, 418, 425, 439, 452, 464, 551, 555, 565, 567, 578, 594, 612, 780, 818, 902, 920, 937, 942, 953, 976, 1003, 1004, 1035, 1038, 1087, 1134, 1624, 1754, 2944, 3015, 3210, 3216]}, "dispersion_cm-1": {"(ζ, 0, 0)": {"ζ = 0": [0, 0, 0, 107, 129, 140, 155, 169, 186, 193, 197, 212, 219, 224, 243, 249, 257, 270, 287, 290, 310, 320, 334, 356, 390, 419, 429, 438, 451, 460, 555, 561, 564, 582, 585, 593, 597, 773, 830, 905, 925, 937, 946, 948, 986, 988, 1010, 1017, 1055, 1099, 1106, 1622, 1753, 2943, 3039, 3209, 3227], "ζ = 1/4*": [62, 76, 116, 124, 139, 156, 169, 175, 185, 193, 194, 204, 212, 221, 238, 246, 257, 267, 279, 288, 305, 314, 339, 345, 373, 421, 428, 440, 444, 465, 549, 561, 568, 586, 589, 595, 600, 773, 827, 906, 926, 937, 943, 949, 982, 994, 1006, 1028, 1056, 1090, 1108, 1622, 1754, 2943, 3038, 3212, 3225], "ζ = 1/2": [107, 119, 127, 138, 157, 162, 180, 182, 188, 196, 200, 202, 216, 227, 231, 236, 250, 264, 270, 288, 297, 301, 328, 347, 366, 415, 426, 442, 443, 466, 547, 560, 573, 588, 590, 597, 604, 774, 824, 906, 930, 938, 941, 946, 981, 998, 1002, 1042, 1056, 1081, 1110, 1622, 1756, 2944, 3038, 3216, 3221]}, "(0, ζ, 0)": {"ζ = 0": [0, 0, 0, 107, 129, 138, 155, 168, 186, 193, 205, 219, 224, 224, 235, 252, 257, 270, 283, 292, 310, 315, 334, 348, 393, 419, 429, 438, 452, 460, 555, 560, 565, 578, 593, 593, 597, 773, 817, 905, 925, 937, 946, 949, 985, 986, 1010, 1015, 1043, 1099, 1147, 1624, 1753, 2943, 3027, 3209, 3277], "ζ = 1/4*": [66, 72, 113, 118, 130, 150, 159, 162, 174, 187, 192, 210, 217, 224, 237, 238, 256, 260, 280, 300, 307, 329, 334, 346, 361, 426, 430, 441, 445, 466, 544, 559, 572, 578, 594, 596, 604, 772, 816, 905, 925, 941, 942, 950, 971, 995, 1000, 1026, 1045, 1100, 1145, 1622, 1753, 2945, 3024, 3215, 3262], "ζ = 1/2": [100, 114, 117, 124, 140, 151, 159, 177, 185, 187, 196, 199, 208, 223, 230, 240, 248, 260, 266, 296, 297, 325, 336, 341, 357, 414, 432, 440, 454, 466, 541, 556, 576, 578, 592, 597, 615, 771, 814, 906, 926, 937, 946, 947, 965, 988, 1000, 1037, 1046, 1102, 1142, 1621, 1753, 2948, 3021, 3228, 3238]}, "(0, 0, ζ)": {"ζ = 0": [0, 0, 0, 107, 129, 145, 155, 177, 186, 193, 196, 219, 219, 224, 238, 257, 270, 270, 285, 293, 310, 325, 334, 345, 366, 419, 429, 438, 452, 460, 546, 555, 573, 582, 591, 593, 597, 773, 816, 905, 925, 940, 946, 946, 975, 986, 1010, 1014, 1047, 1099, 1121, 1629, 1753, 2943, 3009, 3209, 3247], "ζ = 1/4*": [50, 53, 90, 109, 123, 140, 168, 183, 185, 192, 198, 214, 218, 226, 235, 257, 265, 276, 285, 293, 302, 328, 337, 342, 361, 412, 431, 438, 445, 462, 546, 552, 573, 581, 591, 594, 600, 775, 815, 907, 927, 941, 945, 945, 976, 984, 1010, 1015, 1046, 1101, 1119, 1629, 1753, 2943, 3008, 3211, 3247], "ζ = 1/2": [81, 86, 99, 112, 142, 153, 160, 164, 187, 200, 204, 215, 224, 230, 234, 254, 255, 280, 281, 288, 299, 333, 335, 348, 353, 402, 433, 436, 445, 462, 545, 549, 567, 588, 593, 594, 598, 778, 814, 908, 929, 943, 944, 945, 979, 980, 1008, 1018, 1044, 1105, 1115, 1629, 1754, 2943, 3007, 3212, 3247]}}, "density_of_states": {"bin_width_cm-1": 200, "percent_of_modes": [19, 25, 19, 4, 14, 8, 0, 0, 4, 0, 0, 0, 0, 0, 2, 2, 4]}, "mean_frequency_cm-1": 721, "mean_frequency_by_element_cm-1": {"Ca": 201, "Mg": 322, "H": 1683, "P": 640, "O": 496}, "debye_temperature_of_the_mean_frequency_K": 1383, "widest_gap_cm-1": 1187, "branch_groups": [{"branches": 30, "range_cm-1": [0, 477], "kinetic_energy_percent": {"O": 63, "Ca": 20}}, {"branches": 7, "range_cm-1": [536, 616], "kinetic_energy_percent": {"O": 72, "P": 19}}, {"branches": 1, "range_cm-1": [771, 780], "kinetic_energy_percent": {"H": 90}}, {"branches": 1, "range_cm-1": [812, 830], "kinetic_energy_percent": {"H": 92}}, {"branches": 1, "range_cm-1": [900, 909], "kinetic_energy_percent": {"H": 76, "O": 22}}, {"branches": 11, "range_cm-1": [919, 1176], "kinetic_energy_percent": {"O": 49, "H": 28, "P": 23}}, {"branches": 1, "range_cm-1": [1620, 1631], "kinetic_energy_percent": {"H": 95}}, {"branches": 1, "range_cm-1": [1752, 1756], "kinetic_energy_percent": {"H": 96}}, {"branches": 1, "range_cm-1": [2943, 2948], "kinetic_energy_percent": {"H": 91}}, {"branches": 1, "range_cm-1": [3003, 3074], "kinetic_energy_percent": {"H": 94}}, {"branches": 2, "range_cm-1": [3205, 3286], "kinetic_energy_percent": {"H": 94}}], "zero_point_energy_meV_per_atom": 134.1, "vibrational_free_energy_meV_per_atom": {"50 K": 134, "100 K": 133, "200 K": 127, "298 K": 116, "600 K": 54, "1000 K": -75}, "vibrational_entropy_J_per_K_mol_atoms": {"50 K": 0.5, "100 K": 2.8, "200 K": 8.5, "298 K": 13.5, "600 K": 25.5, "1000 K": 36.2}, "isochoric_heat_capacity_J_per_K_mol_atoms": {"50 K": 1.5, "100 K": 5.5, "200 K": 11.0, "298 K": 14.4, "600 K": 19.6, "1000 K": 22.0}, "isochoric_specific_heat_at_298_K_J_per_g_K": 0.828, "mean_on_site_force_constant_N_per_m": {"Ca": 118, "Mg": 180, "H": 229, "P": 1010, "O": 371}, "rms_displacement_along_one_axis_at_298_K_Å": {"Ca": 0.089, "Mg": 0.08, "H": 0.141, "P": 0.068, "O": 0.089}, "rms_displacement_along_one_axis_at_0_K_Å": {"Ca": 0.05, "Mg": 0.052, "H": 0.124, "P": 0.04, "O": 0.058}, "rms_displacement_by_axis_at_298_K_Å": {"Ca": {"a": 0.084, "b": 0.084, "c": 0.098}, "Mg": {"a": 0.082, "b": 0.08, "c": 0.078}, "H": {"a": 0.151, "b": 0.149, "c": 0.135}, "P": {"a": 0.067, "b": 0.067, "c": 0.069}, "O": {"a": 0.089, "b": 0.089, "c": 0.089}}}, "structure": {"cell": {"a": 5.438, "b": 5.718, "c": 6.779, "alpha": 107.44, "beta": 97.22, "gamma": 108.65}, "sites": [["Ca", "2i", 0.3479, 0.6987, 0.2391], ["Mg", "1a", 0, 0, 0], ["H", "2i", 0.0803, 0.1698, 0.6831], ["H", "2i", 0.1457, 0.1231, 0.3974], ["P", "2i", 0.3359, 0.6658, 0.7559], ["O", "2i", 0.0686, 0.9497, 0.2779], ["O", "2i", 0.1063, 0.666, 0.8719], ["O", "2i", 0.2799, 0.3769, 0.6144], ["O", "2i", 0.3655, 0.8425, 0.6244], ["O", "2i", 0.4038, 0.2543, 0.0713]], "relaxed_in": "r²SCAN", "starting_structure": "a measured one from the Crystallography Open Database"}, "ground_state": {"method": "r²SCAN", "program": "dft", "energy_above_hull_meV_per_atom": 0, "magnetic_order": "none"}, "notes_on_the_results": {"notes": ["The zone's boundary is listed only where a wave doubles the cell. The softest mode there has 46% of its kinetic energy on O, 24% on Ca, 18% on P and 11% on Mg."]}, "run_times": {"this_property": ["r²SCAN single point, 61 runs (19 atoms, 64 k-points): 14 to 37 s each on 4 vCPUs (AMD EPYC), summing to 20 min.", "r²SCAN single point, 218 runs (38 atoms, 32 k-points): 7 to 19 s each on 16 vCPUs, summing to 48 min.", "r²SCAN DFPT permittivity and Born charges with their ground state (19 atoms, 60 k-points, further k-points of its own for the field's response): 14 s on 16 vCPUs (AMD EPYC).", "phonopy, phonon spectrum and thermal properties from given force constants (19 atoms): 14 s on 4 vCPUs (AMD EPYC).", "phonopy, phonon density of states from given force constants (19 atoms): 7 s on 4 vCPUs (AMD EPYC).", "phonopy, phonon dispersion from given force constants (19 atoms): 2 s on 4 vCPUs (AMD EPYC).", "Together these used 14 vCPU-hours."]}}